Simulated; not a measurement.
{"material": "A free film of monoclinic (P2₁/c) ZrO2 with (010) faces, 6 layers of cations thick, in a 1×2 cell, at its crystal's own lattice, bare", "series": ["A free film of monoclinic (P2₁/c) ZrO2 with (010) faces, 6 layers of cations thick, at its crystal's own lattice, bare. What changes is the cell, in which a larger one allows more reconstructions.", "A free film of a compound in the phase monoclinic (P2₁/c) with (010) faces, 6 layers of cations thick, in a 1×2 cell, at its crystal's own lattice, bare. What changes is the compound."], "method": "Plane-wave PAW DFT in VASP 6.6.1, with static nuclei and a 600 eV cutoff, on a neutral periodic film of Zr24O48 with 14 Å of vacuum and a dipole correction. It was cut from the crystal's r²SCAN+rVV10 structure (indexed on a cell of 5.130, 5.234 and 5.291 Å at 90.0°, 99.1° and 90.0°), with a face of 5.130 × 10.583 Å at 80.9°. Energies are on a 2×1 k-mesh that is shifted off Γ. Levels are on a 2×1 one with Γ, which can miss a band's edge, and so are HSE06's energies, as differences from r²SCAN+rVV10's. One-shot HSE06 is HSE06's energy and levels on r²SCAN+rVV10's orbitals, without self-consistency. There is no vibrational energy, substrate or electrode. The learned potential PET-MAD, with an electrostatic term of ours, relaxed 1014 arrangements of a face on 3 cuts of the crystal, with the inside held, and then 35 whole films. With its steps, r²SCAN+rVV10 relaxed 1 structure. No larger cell was searched, and no other phase unless the film fell into it. Every atom was free, with no symmetry. The other functionals' values are single points on that structure and on its crystal's. By our own marks, a film keeps its phase if at most a twentieth of its middle layers' bonds break, as few are new, and as vectors they lie within 0.42 Å of the crystal's on average. A bond that moves by over 1.2 Å counts as broken.", "known_errors": ["r²SCAN+rVV10's bare surface energies, as means over Wulff shapes, against 17 measured on oxides, nearly all by calorimetry on powders: 28% off on average (our mark is 25%), and 7 are too large in size; the changes between them are 79% off (mark 50%), and 37 of 49 go the right way. This missed our marks. The measurements disagree too: monoclinic ZrO2 has 3.45 J/m² by its heat of solution (Radha et al., 2009), and 1.93 by that of adsorbing water (Drazin and Castro, 2015).", "r²SCAN+rVV10's shifts of the outer atoms, against 18 from diffraction on TiO2, Al2O3, MgO and ZnO: 64% off on average (our mark is 40%), and 12 are too large in size; 16 of 18 have the right sign. This missed our marks.", "The crystals' ionisation energies in HSE06, one-shot or self-consistent, against 9 from photoemission on oxides and GaN: 7% off on average (our mark is 10%), and 3 are too large in size; the changes between them are 71% off (mark 50%), and 24 of 27 go the right way. This missed our marks.", "A search with twice the effort, from another seed, found a lower form, by over 0.02 J/m², in 0 of 40 bare films that keep their phase. The largest gain was 0.00 J/m², or 0% of their mean surface energy.", "The records give the forms so found, but a film with no such start may have missed as much.", "In PBEsol, Quantum ESPRESSO's energies for each area differ from VASP's by 1.1% on average, in 82 of our bare films.", "On average over the 319 of our bare ZrO2 films that had both, one-shot HSE06 differs from self-consistent HSE06 by 0.2% in the energy for each area, +0.05 eV (+0.6%) in the ionisation energy and +0.12 eV (+2.4%) in the gap."], "thickness_at_the_crystal's_density_nm": 1.57, "r²SCAN+rVV10_phase": "Of the 84 bonds that its middle has as cut, it has broken 4, and it has made 0 new. As vectors they lie 0.29 Å from the crystal's. The coordination there is 6.5. So it keeps its phase.", "energies": {"about": "The film's energy over that of its crystal, for the area of its two faces, so it's their mean.", "surface_energy_J_per_m2": {"r²SCAN+rVV10": 1.602, "r²SCAN": 1.387, "PBEsol": 1.331, "LDA": 1.581, "one-shot HSE06": 1.294, "HSE06": 1.295, "spread_as_percent_of_the_main_value": 19}, "the_compound's_usual_phase": "monoclinic (P2₁/c)", "the_film's_energy_over_that_phase's_crystal_meV_per_cation": {"r²SCAN+rVV10": 446.5, "r²SCAN": 386.7, "PBEsol": 371.1, "LDA": 440.8, "one-shot HSE06": 360.8, "HSE06": 361.0}}, "r²SCAN+rVV10_stress": {"about": "The film's stress beyond its crystal's, as the mean of its two faces. It's positive where a face would shrink, and x is along the cell's first axis.", "surface_stress_N_per_m": {"xx": 0.88, "yy": 4.65, "xy": 0.49}}, "levels_eV": {"the_top's_vacuum_over_the_bottom's": {"r²SCAN+rVV10": 0.0, "r²SCAN": 0.0, "PBEsol": 0.0, "LDA": 0.0, "HSE06": 0.0}, "about_the_edges": "Against the vacuum beside each face. The film's own edges are its last filled and first empty levels, wherever in the film they lie. The crystal's edges are those of the bulk, placed by the mean potential at the middle layers' cations, so they leave out surface states and confinement.", "the_film's_own_edges": {"r²SCAN+rVV10": {"top": {"ionisation_energy": 8.17, "electron_affinity": 4.16}, "bottom": {"ionisation_energy": 8.17, "electron_affinity": 4.15}, "gap": 4.01}, "one-shot HSE06": {"top": {"ionisation_energy": 8.91, "electron_affinity": 3.69}, "bottom": {"ionisation_energy": 8.91, "electron_affinity": 3.69}, "gap": 5.22}, "HSE06": {"top": {"ionisation_energy": 8.93, "electron_affinity": 3.8}, "bottom": {"ionisation_energy": 8.93, "electron_affinity": 3.8}, "gap": 5.13}}, "the_crystal's_edges": {"r²SCAN+rVV10": {"top": {"ionisation_energy": 8.09, "electron_affinity": 3.94}, "bottom": {"ionisation_energy": 8.09, "electron_affinity": 3.94}, "gap": 4.14}, "one-shot HSE06": {"top": {"ionisation_energy": 8.82, "electron_affinity": 3.5}, "bottom": {"ionisation_energy": 8.82, "electron_affinity": 3.5}, "gap": 5.31}, "HSE06": {"top": {"ionisation_energy": 8.82, "electron_affinity": 3.6}, "bottom": {"ionisation_energy": 8.82, "electron_affinity": 3.6}, "gap": 5.22}}}, "r²SCAN+rVV10_structure": {"about": "Coordinations are Hoppe's effective ones, with their weighted bond lengths. An anion's charge is Bader's, with its hydrogens'. A face's anions are those down to 1.2 Å under its outer layer of cations.", "space_group_within_0.05_A": "Pc", "its_cut_leaves_two_like_faces": true, "the_crystal": {"coordination": 6.7, "bond_A": 2.143, "bader_charge_e": 2.67, "anions": ["8 O on 3 cations at 2.10 Å, -1.31 e", "8 O on 4 cations at 2.21 Å, -1.36 e"]}, "layers_of_cations_from_the_top": {"coordination": [5.2, 6.4, 6.5, 6.5, 6.4, 5.2], "bond_A": [2.092, 2.145, 2.136, 2.136, 2.145, 2.092], "bader_charge_e": [2.62, 2.66, 2.67, 2.67, 2.66, 2.62]}, "spacings_between_them_A": [2.41, 2.669, 2.598, 2.669, 2.41], "their_changes_from_the_crystal's_percent": [-7.9, 2.0, -0.7, 2.0, -7.9], "each_face's_anions_and_any_foreign_ones_inside": {"top": ["4 O on 2 cations at 1.99 Å, -1.24 e", "4 O on 4 cations at 2.24 Å, -1.38 e"], "bottom": ["4 O on 2 cations at 1.99 Å, -1.24 e", "4 O on 4 cations at 2.24 Å, -1.38 e"]}, "cell_A": [[5.13, 0.0, 0.0], [1.68, 10.448, 0.0], [0.0, 0.0, 28.9]], "fractional_positions": {"O": "0.4981 0.2492 0.7570; 0.4981 0.7492 0.7570; 0.9999 0.4970 0.7569; 0.9999 0.9970 0.7569; 0.9997 0.2490 0.6936; 0.9997 0.7490 0.6936; 0.4990 0.9970 0.6922; 0.4990 0.4970 0.6922; 0.5093 0.2449 0.6669; 0.5093 0.7449 0.6669; 0.9946 0.5064 0.6655; 0.9946 0.0064 0.6655; 0.0968 0.3036 0.6056; 0.0968 0.8036 0.6056; 0.5361 0.5102 0.5977; 0.5361 0.0102 0.5977; 0.6068 0.2689 0.5800; 0.6068 0.7689 0.5800; 0.0593 0.0700 0.5780; 0.0593 0.5700 0.5780; 0.9333 0.4222 0.5156; 0.9333 0.9222 0.5156; 0.4435 0.0153 0.5031; 0.4435 0.5153 0.5031; 0.4435 0.2653 0.4969; 0.4435 0.7653 0.4969; 0.9333 0.1722 0.4844; 0.9333 0.6722 0.4844; 0.0592 0.3199 0.4220; 0.0592 0.8199 0.4220; 0.6068 0.5189 0.4200; 0.6068 0.0189 0.4200; 0.5361 0.2601 0.4023; 0.5361 0.7601 0.4023; 0.0969 0.5535 0.3944; 0.0969 0.0535 0.3944; 0.9946 0.7563 0.3345; 0.9946 0.2563 0.3345; 0.5094 0.4948 0.3331; 0.5094 0.9948 0.3331; 0.4990 0.2468 0.3078; 0.4990 0.7468 0.3078; 0.9997 0.4989 0.3064; 0.9997 0.9989 0.3064; 0.9997 0.7468 0.2431; 0.9997 0.2468 0.2431; 0.4980 0.4989 0.2430; 0.4980 0.9989 0.2430", "Zr": "0.7485 0.1225 0.7208; 0.7485 0.6225 0.7208; 0.2504 0.8737 0.7206; 0.2504 0.3737 0.7206; 0.7480 0.3676 0.6377; 0.7480 0.8676 0.6377; 0.2422 0.1268 0.6369; 0.2422 0.6268 0.6369; 0.2824 0.3979 0.5525; 0.2824 0.8979 0.5525; 0.7271 0.1136 0.5374; 0.7271 0.6136 0.5374; 0.7271 0.3635 0.4626; 0.7271 0.8635 0.4626; 0.2824 0.1479 0.4475; 0.2824 0.6479 0.4475; 0.2422 0.3767 0.3631; 0.2422 0.8767 0.3631; 0.7480 0.6175 0.3623; 0.7480 0.1175 0.3623; 0.2504 0.6235 0.2794; 0.2504 0.1235 0.2794; 0.7485 0.3723 0.2792; 0.7485 0.8723 0.2792"}}, "run_times": ["a crystal's r²SCAN+rVV10 relaxation in VASP, with steps from PET-MAD, 10 runs (12 to 24 atoms): 274 to 1,537 s each on 16 vCPUs (AMD EPYC, Intel Xeon).", "a search of the faces with the learned potential PET-MAD, 6 runs (36 to 72 atoms): 97 to 486 s each on 16 vCPUs (AMD EPYC, Intel Xeon).", "a film's r²SCAN+rVV10 relaxation in VASP, with steps from PET-MAD, 2 runs (36 to 72 atoms): 477 to 772 s each on 16 vCPUs (AMD EPYC).", "relaxations with the learned potential PET-MAD, 3 runs (36 to 72 atoms): 33 to 44 s each on 8 vCPUs (AMD EPYC).", "a film's single points in VASP, in r²SCAN+rVV10, r²SCAN, PBEsol and the LDA, with Bader's charges by critic2 (72 atoms): 1,528 s on 16 vCPUs (AMD EPYC).", "a film's one-shot HSE06 single point in VASP, after one in r²SCAN+rVV10 (72 atoms): 966 s on 16 vCPUs (Intel Xeon).", "a film's HSE06 single point in VASP, after one in r²SCAN+rVV10 (72 atoms): 4,555 s on 32 vCPUs (Intel Xeon).", "a crystal's single points in VASP, in r²SCAN+rVV10, r²SCAN, PBEsol and the LDA, with Bader's charges by critic2 (24 atoms): 304 s on 8 vCPUs (AMD EPYC).", "a crystal's one-shot HSE06 single point in VASP, after one in r²SCAN+rVV10 (24 atoms): 156 s on 16 vCPUs (AMD EPYC).", "a crystal's HSE06 single point in VASP, after one in r²SCAN+rVV10, 2 runs (12 to 24 atoms): 851 to 1,148 s each on 32 vCPUs (AMD EPYC, Intel Xeon).", "a crystal's single points in VASP, in r²SCAN+rVV10, r²SCAN, PBEsol and the LDA, with Bader's charges by critic2 (12 atoms): 179 s on 16 vCPUs (AMD EPYC).", "a crystal's one-shot HSE06 single point in VASP, after one in r²SCAN+rVV10 (12 atoms): 197 s on 8 vCPUs (AMD EPYC).", "a crystal's r²SCAN+rVV10 relaxation in VASP, with steps from PET-MAD, 2 runs (12 atoms): 330 to 446 s each on 8 vCPUs (Intel Xeon)."]}